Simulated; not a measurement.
{"formula": "CdGaF5·7H2O", "space_group": "P-1", "property": "band gap", "method": {"name": "HSE06, without phonons or spin–orbit coupling, but for the values that name the coupling", "program": "dft", "known_error": "In our tests on crystals of molecules or rare-gas atoms, HSE06's gap was 2 to 4.6 eV narrower than our G₀W₀'s and 3.8 narrower than one measured band gap, though 0.3 above one edge of absorption."}, "structure": {"cell": {"a": 5.809, "b": 9.279, "c": 9.827, "alpha": 106.4, "beta": 101.6, "gamma": 95.22}, "sites": [["Cd", "2i", 0.0857, 0.3236, 0.254], ["Ga", "2i", 0.4504, 0.1785, 0.7543], ["O", "2i", 0.0222, 0.7562, 0.5613], ["O", "2i", 0.1216, 0.9012, 0.894], ["O", "2i", 0.1529, 0.392, 0.0621], ["O", "2i", 0.2686, 0.5392, 0.4352], ["O", "2i", 0.2761, 0.5885, 0.7947], ["O", "2i", 0.2641, 0.8266, 0.3286], ["O", "2i", 0.4319, 0.23, 0.2961], ["H", "2i", 0.1155, 0.8572, 0.5839], ["H", "2i", 0.1218, 0.2524, 0.5148], ["H", "2i", 0.1085, 0.8294, 0.2677], ["H", "2i", 0.137, 0.9963, 0.8709], ["H", "2i", 0.1779, 0.316, 0.977], ["H", "2i", 0.1813, 0.6213, 0.4741], ["H", "2i", 0.2433, 0.4899, 0.071], ["H", "2i", 0.2402, 0.9166, 0.9852], ["H", "2i", 0.2878, 0.9067, 0.423], ["H", "2i", 0.2985, 0.4837, 0.7484], ["H", "2i", 0.3306, 0.6103, 0.9009], ["H", "2i", 0.412, 0.5907, 0.422], ["H", "2i", 0.4287, 0.1241, 0.2381], ["H", "2i", 0.4538, 0.7089, 0.7347], ["F", "2i", 0.1635, 0.1699, 0.8222], ["F", "2i", 0.289, 0.0159, 0.5869], ["F", "2i", 0.3524, 0.3175, 0.6525], ["F", "2i", 0.4077, 0.6523, 0.0829], ["F", "2i", 0.4345, 0.9509, 0.1419]], "relaxed_in": "r²SCAN+rVV10", "starting_structure": "a measured one from the Crystallography Open Database"}, "values": {"band_gap_eV": 6.64, "gap_type": "direct", "valence_top_at": "Γ", "conduction_bottom_at": "Γ", "least_direct_gap_eV": 6.64, "band_gap_with_spin_orbit_eV": 6.64}, "ground_state": {"method": "r²SCAN+rVV10", "program": "dft", "energy_above_hull_meV_per_atom": 0, "band_gap_eV": 5.2, "magnetic_order": "none"}, "notes_on_the_results": {"notes": ["Spin–orbit coupling doesn't change the gap in r²SCAN on this structure, and so is taken not to change HSE06's."]}, "run_times": {"this_property": ["HSE06 single point with band energies (56 atoms, 12 k-points, bands at 5 k-points): 35 s on 16 vCPUs (Intel Xeon).", "r²SCAN single point, 2 runs (56 atoms): 12 s (24 k-points) and 48 s (96 k-points) on 16 vCPUs (Intel Xeon).", "r²SCAN single point with band energies, 2 runs (56 atoms, 24 k-points): 21 s (bands at 22 k-points) and 40 s (bands at 84 k-points) on 16 vCPUs (Intel Xeon).", "r²SCAN+SOC single point with band energies (56 atoms, 24 k-points, with a search for the band edges over many further k-points): 48 s on 16 vCPUs (Intel Xeon).", "Together these used 54 vCPU-minutes.", "Of these, the runs added for a study of the band edges with spin–orbit coupling (methods run: r²SCAN, r²SCAN+SOC) used 45 vCPU-minutes.", "A calculation may also rest on runs that weren't added for it."]}}